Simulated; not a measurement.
{"series": "Ions by the loss of X from Mg(SMe)X, in the gas", "what_changes": "the ligand X", "about": "These values are gathered from the members' own records, and the series may have further members that aren't given here. A pair of members is compared in the methods that have both. The methods disagree on it if two put it in opposite orders, each by more than any stated margin, and it's otherwise too close to tell if one is within that margin. Signs are counted likewise. A percentage is null where the mean size is within the margin. Agreement between methods doesn't show that they're right.", "quantities": [{"quantity": "the threshold at 0 K of dissociative attachment, with the electron on what is lost, in eV", "methods_and_checks": ["A threshold is the least energy that an electron has to bring for the parts at rest, with no barrier or resonance calculated, and a negative one means that the step gives out energy. Single points in PySCF, in a triple-zeta basis with diffuse functions (quadruple zeta for CCSD(T)), on ωB97X-D3(BJ) structures, with a shared spin–orbit shift and, unless the value is vertical, zero-point energy. A member may never have been made. Each ion has the lowest form that any start reached. Other isomers weren't searched for, and may lie lower. Thresholds of attachment aren't checked against measurements."], "members": [{"member": "e⁻ + MgCp(SMe) → Mg(SMe) + Cp⁻ (X = Cp)", "ωB97M-V": 1.83, "PBE0-D3(BJ)": 1.7, "r²SCAN-D4": 1.73, "B2GP-PLYP-D3(BJ)": 1.73, "CCSD(T)": 1.84}, {"member": "e⁻ + MgCl(SMe) → Mg(SMe) + Cl⁻ (X = Cl)", "ωB97M-V": 1.25, "PBE0-D3(BJ)": 1.11, "r²SCAN-D4": 1.14, "B2GP-PLYP-D3(BJ)": 1.18, "CCSD(T)": 1.26}, {"member": "e⁻ + Mg(SMe)2 → Mg(SMe) + SMe⁻ (X = SMe, methanethiolato)", "ωB97M-V": 1.44, "PBE0-D3(BJ)": 1.35, "r²SCAN-D4": 1.34, "B2GP-PLYP-D3(BJ)": 1.41, "CCSD(T)": 1.43}], "agreement": {"margin": 0.05, "all methods": {"on_each_member's_sign": {"agree": 3, "disagree": 0}, "on_each_pair's_order": {"agree": 3, "disagree": 0}}, "PBE0-D3(BJ) against ωB97M-V": {"on_each_member's_sign": {"agree": 3, "disagree": 0}, "on_each_pair's_order": {"agree": 3, "disagree": 0}, "mean_difference": -0.12, "mean_absolute_difference_as_percent_of_the_mean_size": 8.0, "mean_absolute_difference_in_changes_between_members_as_percent_of_their_mean_size": 8.6}, "r²SCAN-D4 against ωB97M-V": {"on_each_member's_sign": {"agree": 3, "disagree": 0}, "on_each_pair's_order": {"agree": 3, "disagree": 0}, "mean_difference": -0.103, "mean_absolute_difference_as_percent_of_the_mean_size": 6.9, "mean_absolute_difference_in_changes_between_members_as_percent_of_their_mean_size": 1.7}, "B2GP-PLYP-D3(BJ) against ωB97M-V": {"on_each_member's_sign": {"agree": 3, "disagree": 0}, "on_each_pair's_order": {"agree": 3, "disagree": 0}, "mean_difference": -0.0667, "mean_absolute_difference_as_percent_of_the_mean_size": 4.4, "mean_absolute_difference_in_changes_between_members_as_percent_of_their_mean_size": 12.1}, "CCSD(T) against ωB97M-V": {"on_each_member's_sign": {"agree": 3, "disagree": 0}, "on_each_pair's_order": {"agree": 3, "disagree": 0}, "mean_difference": 0.00333, "mean_absolute_difference_as_percent_of_the_mean_size": 0.7, "mean_absolute_difference_in_changes_between_members_as_percent_of_their_mean_size": 3.4}}}, {"quantity": "the threshold at 0 K of dissociative ionisation, in eV", "methods_and_checks": ["A threshold is the least energy that an electron has to bring for the parts at rest, with no barrier or resonance calculated, and a negative one means that the step gives out energy. Single points in PySCF, in a triple-zeta basis with diffuse functions (quadruple zeta for CCSD(T)), on ωB97X-D3(BJ) structures, with a shared spin–orbit shift and, unless the value is vertical, zero-point energy. A member may never have been made. Each ion has the lowest form that any start reached. Other isomers weren't searched for, and may lie lower. The check that follows covers only the members that are marked as within it. On 16 measured thresholds of dissociative ionisation (of halomethanes, three hydrides and three carbonyls), ωB97M-V is off by a mean of 0.25 eV (2.1%), which passes the limit of 3% that was set beforehand, as do its trends."], "members": [{"member": "e⁻ + MgCp(SMe) → Mg(SMe)⁺ + Cp + 2 e⁻ (X = Cp)", "ωB97M-V": 10.58, "PBE0-D3(BJ)": 10.55, "r²SCAN-D4": 10.54, "B2GP-PLYP-D3(BJ)": 10.6, "CCSD(T)": 10.7}, {"member": "e⁻ + MgCl(SMe) → Mg(SMe)⁺ + Cl + 2 e⁻ (X = Cl)", "ωB97M-V": 11.81, "PBE0-D3(BJ)": 11.75, "r²SCAN-D4": 11.84, "B2GP-PLYP-D3(BJ)": 11.73, "CCSD(T)": 11.83}, {"member": "e⁻ + Mg(SMe)2 → Mg(SMe)⁺ + SMe + 2 e⁻ (X = SMe, methanethiolato)", "ωB97M-V": 10.21, "PBE0-D3(BJ)": 10.16, "r²SCAN-D4": 10.16, "B2GP-PLYP-D3(BJ)": 10.17, "CCSD(T)": 10.28}], "agreement": {"margin": 0.05, "all methods": {"on_each_member's_sign": {"agree": 3, "disagree": 0}, "on_each_pair's_order": {"agree": 3, "disagree": 0}}, "PBE0-D3(BJ) against ωB97M-V": {"on_each_member's_sign": {"agree": 3, "disagree": 0}, "on_each_pair's_order": {"agree": 3, "disagree": 0}, "mean_difference": -0.0467, "mean_absolute_difference_as_percent_of_the_mean_size": 0.4, "mean_absolute_difference_in_changes_between_members_as_percent_of_their_mean_size": 1.9}, "r²SCAN-D4 against ωB97M-V": {"on_each_member's_sign": {"agree": 3, "disagree": 0}, "on_each_pair's_order": {"agree": 3, "disagree": 0}, "mean_difference": -0.02, "mean_absolute_difference_as_percent_of_the_mean_size": 0.4, "mean_absolute_difference_in_changes_between_members_as_percent_of_their_mean_size": 5.0}, "B2GP-PLYP-D3(BJ) against ωB97M-V": {"on_each_member's_sign": {"agree": 3, "disagree": 0}, "on_each_pair's_order": {"agree": 3, "disagree": 0}, "mean_difference": -0.0333, "mean_absolute_difference_as_percent_of_the_mean_size": 0.4, "mean_absolute_difference_in_changes_between_members_as_percent_of_their_mean_size": 6.2}, "CCSD(T) against ωB97M-V": {"on_each_member's_sign": {"agree": 3, "disagree": 0}, "on_each_pair's_order": {"agree": 3, "disagree": 0}, "mean_difference": 0.07, "mean_absolute_difference_as_percent_of_the_mean_size": 0.6, "mean_absolute_difference_in_changes_between_members_as_percent_of_their_mean_size": 6.2}}}, {"quantity": "the threshold at 0 K of dissociative attachment, with the electron on what remains, in eV", "methods_and_checks": ["A threshold is the least energy that an electron has to bring for the parts at rest, with no barrier or resonance calculated, and a negative one means that the step gives out energy. Single points in PySCF, in a triple-zeta basis with diffuse functions (quadruple zeta for CCSD(T)), on ωB97X-D3(BJ) structures, with a shared spin–orbit shift and, unless the value is vertical, zero-point energy. A member may never have been made. Each ion has the lowest form that any start reached. Other isomers weren't searched for, and may lie lower. Thresholds of attachment aren't checked against measurements."], "members": [{"member": "e⁻ + MgCp(SMe) → Mg(SMe)⁻ + Cp (X = Cp)", "ωB97M-V": 2.18, "PBE0-D3(BJ)": 2.11, "r²SCAN-D4": 2.19, "B2GP-PLYP-D3(BJ)": 2.26, "CCSD(T)": 2.22}, {"member": "e⁻ + MgCl(SMe) → Mg(SMe)⁻ + Cl (X = Cl)", "ωB97M-V": 3.41, "PBE0-D3(BJ)": 3.31, "r²SCAN-D4": 3.49, "B2GP-PLYP-D3(BJ)": 3.39, "CCSD(T)": 3.34}, {"member": "e⁻ + Mg(SMe)2 → Mg(SMe)⁻ + SMe (X = SMe, methanethiolato)", "ωB97M-V": 1.81, "PBE0-D3(BJ)": 1.73, "r²SCAN-D4": 1.81, "B2GP-PLYP-D3(BJ)": 1.83, "CCSD(T)": 1.79}], "agreement": {"margin": 0.05, "all methods": {"on_each_member's_sign": {"agree": 3, "disagree": 0}, "on_each_pair's_order": {"agree": 3, "disagree": 0}}, "PBE0-D3(BJ) against ωB97M-V": {"on_each_member's_sign": {"agree": 3, "disagree": 0}, "on_each_pair's_order": {"agree": 3, "disagree": 0}, "mean_difference": -0.0833, "mean_absolute_difference_as_percent_of_the_mean_size": 3.4, "mean_absolute_difference_in_changes_between_members_as_percent_of_their_mean_size": 1.9}, "r²SCAN-D4 against ωB97M-V": {"on_each_member's_sign": {"agree": 3, "disagree": 0}, "on_each_pair's_order": {"agree": 3, "disagree": 0}, "mean_difference": 0.03, "mean_absolute_difference_as_percent_of_the_mean_size": 1.2, "mean_absolute_difference_in_changes_between_members_as_percent_of_their_mean_size": 5.0}, "B2GP-PLYP-D3(BJ) against ωB97M-V": {"on_each_member's_sign": {"agree": 3, "disagree": 0}, "on_each_pair's_order": {"agree": 3, "disagree": 0}, "mean_difference": 0.0267, "mean_absolute_difference_as_percent_of_the_mean_size": 1.6, "mean_absolute_difference_in_changes_between_members_as_percent_of_their_mean_size": 6.2}, "CCSD(T) against ωB97M-V": {"on_each_member's_sign": {"agree": 3, "disagree": 0}, "on_each_pair's_order": {"agree": 3, "disagree": 0}, "mean_difference": -0.0167, "mean_absolute_difference_as_percent_of_the_mean_size": 1.8, "mean_absolute_difference_in_changes_between_members_as_percent_of_their_mean_size": 6.9}}}]}